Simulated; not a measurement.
{"formula": "BiNbO4", "space_group": "C2/c", "property": "elastic stiffness", "method": {"name": "r²SCAN, from the stresses under strains of about 1% with the atoms relaxed, at 0 K", "program": "dft", "known_error": "In our tests of r²SCAN on semiconductors and insulators without moments, the bulk modulus was typically 6% from the measured one (167 crystals), and the shear modulus 4%, mostly too high (57)."}, "notes": ["The constants are the independent ones, in Voigt's notation, with x along a and y in the plane of a and b.", "The first three moduli are a polycrystal's, as Hill's means of Reuss's and Voigt's bounds, and they give the sound speeds and the Debye temperature. The hydrostatic bulk modulus is a single crystal's, in the limit of zero pressure. The minimum conductivity is Cahill's estimate of what vibrations alone would carry in the same solid fully disordered, at high temperature, and isn't the crystal's.", "An elastically stable crystal can still have unstable vibrations.", "The values leave out spin–orbit coupling."], "caution": "The crystal's structure or ground state is in some doubt; see the notes after the results.", "structure": {"cell": {"a": 12.155, "b": 4.968, "c": 5.635, "beta": 100.46}, "sites": [["Bi", "4e", 0, 0.2198, 0.25], ["Nb", "4c", 0.25, 0.25, 0], ["O", "8f", 0.0967, 0.0898, 0.9519], ["O", "8f", 0.1979, 0.5178, 0.7391]], "relaxed_in": "r²SCAN", "starting_structure": "a calculated one from the Open Quantum Materials Database"}, "values": {"bulk_modulus_GPa": 111, "shear_modulus_GPa": 65.6, "young_modulus_GPa": 164, "poisson_ratio": 0.25, "elastically_stable": true, "elastic_constants_GPa": {"C11": 245, "C12": 50.5, "C13": 52.6, "C22": 162, "C23": 92.4, "C33": 222, "C44": 121, "C55": 46.3, "C66": 52.7, "C15": -13.3, "C25": 3.0, "C35": -28.8, "C46": -0.1}, "density_g_per_cm3": 7.26, "hydrostatic_bulk_modulus_GPa": 109, "bulk_modulus_bounds_GPa": [109, 113], "shear_modulus_bounds_GPa": [58.2, 72.9], "universal_anisotropy_index": 1.3, "bulk_over_shear_modulus": 1.69, "young_moduli_along_x_y_z_GPa": [224, 114, 148], "linear_compressibilities_along_x_y_z_per_TPa": [2.87, 3.81, 2.52], "longitudinal_sound_speed_km_per_s": 5.23, "transverse_sound_speed_km_per_s": 3.01, "mean_sound_speed_km_per_s": 3.34, "debye_temperature_K": 413, "minimum_lattice_thermal_conductivity_W_per_m_K": 1.1}, "measured": ["Measured on BiNbO4 (phase not stated): density 7.297 g/cm³ (from XRD lattice parameters)."], "ground_state": {"method": "r²SCAN", "program": "dft", "energy_above_hull_meV_per_atom": 21, "magnetic_order": "none"}, "notes_on_the_results": {"notes": ["The remaining notes are on the crystal's structure and ground state.", "The crystal's relaxation moved far from the starting structure.", "The crystal lies 21 meV per atom above another structure of this formula, a measured one (COD 1532718) in space group Pnna.", "Without spin–orbit coupling, a wide gap in r²SCAN of an oxide of Bi is typically within about 10% of the measured edge of absorption."]}, "run_times": {"this_property": ["r²SCAN relaxation in a fixed cell for the elastic constants, 9 runs (12 atoms, 120 k-points): from 9 s (4 steps) to 40 s (5 steps) on 16 vCPUs (Intel Xeon), summing to 2.6 min."]}}